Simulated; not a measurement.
{"material": "amorphous SiO₂/largely crystalline HfO₂ with an oxide layer of 50% Ce and 50% Te", "family": "dipole layers between amorphous silica and largely crystalline hafnia", "design": {"dopant": "Ce", "codopant": "Te", "share": 50}, "added_cations_1e14_per_cm2": {"Ce": 3.63, "Te": 3.63}, "method": "Learned potentials made this structure. NEP89 quenched the two films, and PET-MAD relaxed them, and then, with every mass set to 25 u, melted the middle of the stack at 5000 K, held it at 3200 K for 4.5 ps, cooled it to 1400 K in 9 ps and then to 100 K, and relaxed it. r²SCAN at 500 eV (PAW, Γ point, dipole correction) then relaxed it for up to 12 steps, towards 0.12 eV/Å. Atoms tagged 0 stayed where the potentials put them, and those tagged 2 moved as one body. The undoped stacks' and crystalline oxides' values were calculated beforehand in the DFT code, with the same PAW files. A threshold shift is the vacuum step of a blank, which is the same stack with a layer of HfO₂, less this stack's.", "check_against_measurements": "This method missed its check: for six elements, differences between mean shifts were 0.32 V off, where 0.25 was allowed and predicting no change gives 0.44. That supports a large change's direction, and not its size. The other quantities are unchecked. No measured shift was compared for Ce. No measured shift was compared for Te.", "limits": "There is no silicon channel, gate metal or fixed charge, and the layer was put at the interface by hand. The potentials have no explicit long-range electrostatics. PET-MAD's energies favour large dipoles more than r²SCAN's do, so it probably exaggerates differences between layers. The slab's free faces can set its gap. The melt's height is fixed by an assumed volume for each oxide, which the added thickness mostly repeats.", "note": "This is one small glass. Its step scatters from glass to glass by 0.6 to 1.2 V, depending on the layer, so only the mean of many is a prediction. A state's shares are as the DFT code divides it among the atoms, and another division would give other shares.", "zero_of_the_shifts": "The blank only adds HfO₂ to HfO₂, which should shift nothing, yet its vacuum step lies 0.26 ± 0.05 V from that of the stack with no layer, for an unknown cause. So the zero of these shifts is unsure by about that much, and those from the blank were mostly more negative than the measured ones.", "threshold_shift_of_all_cells_V": {"mean": -0.607, "standard_error": 0.07, "cells": 121, "mean_from_the_stack_with_no_layer": -0.352}, "r2SCAN": {"vacuum_step_hafnia_less_silica_eV": -1.513, "slab_gap_eV": 1.571, "highest_filled_state_shares": {"O": 0.93, "Si": 0.0, "Hf": 0.04, "Te": 0.01, "Ce": 0.01}, "lowest_empty_state_shares": {"O": 0.05, "Si": 0.0, "Hf": 0.0, "Te": 0.0, "Ce": 0.95}, "threshold_shift_V": 0.422, "largest_force_left_eV_per_angstrom": 0.515, "dopants": {"Ce": {"effective_coordination_number": 5.13, "oxygen_bond_angstrom": 2.225, "share_of_its_oxygens_on_Si": 0.14, "share_of_its_oxygens_on_Hf": 0.77}, "Te": {"effective_coordination_number": 3.38, "oxygen_bond_angstrom": 1.921, "share_of_its_oxygens_on_Si": 0.23, "share_of_its_oxygens_on_Hf": 0.46}}, "Si_O_Si_bridges": 44, "oxygens_on_one_Si": 8, "O_O_bonds": 0}, "structure_from_the_learned_potentials": {"cell_angstrom": [10.5, 10.5, 30.0], "elements": "O O O Si O O Si Si O O O O O O Si O O Si Si O O O Si O O Si Si Si Si O O O Si Si O O O O O O O O O Si O Si O O O O O O Si Si Si O Si O Si O Si O O Si O Si Si O O O O O O O Hf Hf O O O Hf O O O Hf O Hf Hf O O O O Hf O Hf O O Hf O Hf O Hf O O Hf O Hf O O O O O O Hf O O O O Hf Hf Hf O O O O O Hf O Hf O O O Hf Hf Hf O O Hf O Hf O O O O O Te O O Ce Te Te O Ce O O O O Ce Te O O O O O O O O Ce O", "tags": "010101000100110001111001111100000010100001110011001100111000000011110011212111122111122221111111211112222122122221112211222111121211211221221121111111111111111111111111", "positions_angstrom": [[1.491, 1.993, 8.844], [2.426, 3.986, 10.43], [9.067, 2.102, 5.338], [4.171, 5.287, 13.841], [9.126, 8.83, 7.496], [3.721, 10.299, 11.836], [10.117, 4.784, 8.22], [3.852, 3.66, 6.507], [1.049, 8.034, 7.563], [5.364, 8.542, 9.862], [8.272, 7.332, 5.496], [5.706, 0.946, 8.065], [7.403, 2.11, 9.816], [0.171, 10.244, 8.704], [5.2, 6.271, 7.122], [8.322, 10.027, 5.301], [3.523, 3.583, 8.067], [0.61, 0.902, 9.694], [2.102, 3.704, 11.995], [0.561, 4.11, 12.255], [7.704, 7.632, 10.589], [2.605, 4.09, 5.595], [10.39, 8.672, 8.499], [1.878, 8.784, 12.755], [9.485, 6.166, 11.836], [8.465, 2.126, 11.048], [6.689, 8.898, 10.659], [9.823, 4.662, 11.365], [1.323, 4.971, 5.97], [8.034, 4.657, 5.692], [4.728, 7.453, 6.116], [4.507, 6.543, 8.569], [7.152, 0.854, 8.816], [3.943, 8.838, 6.412], [2.882, 8.182, 10.379], [4.949, 4.838, 6.418], [10.174, 4.729, 9.797], [9.481, 3.463, 7.516], [6.614, 1.457, 5.62], [8.233, 0.871, 7.597], [0.058, 4.29, 5.23], [7.37, 10.078, 9.775], [1.424, 0.03, 10.797], [4.036, 7.972, 9.219], [1.112, 4.947, 7.598], [1.286, 8.006, 5.95], [9.92, 1.679, 10.446], [3.852, 1.866, 10.179], [4.82, 10.1, 5.985], [6.773, 6.34, 7.383], [8.584, 3.664, 11.575], [10.223, 7.792, 9.824], [9.26, 3.594, 5.899], [5.319, 1.043, 6.475], [2.838, 2.847, 9.328], [0.095, 8.805, 18.532], [3.827, 1.457, 11.778], [9.29, 6.03, 7.581], [9.034, 8.709, 5.871], [0.013, 8.662, 5.222], [8.076, 6.075, 6.499], [2.578, 8.879, 5.562], [1.52, 6.485, 5.473], [8.101, 0.973, 5.974], [6.276, 9.201, 12.179], [2.412, 9.41, 11.364], [9.229, 7.6, 11.101], [9.518, 8.756, 12.15], [3.565, 8.89, 7.991], [4.25, 2.17, 6.079], [5.007, 1.94, 12.732], [8.044, 1.197, 12.269], [7.08, 5.473, 24.072], [7.817, 5.897, 19.266], [4.368, 5.71, 24.171], [6.626, 7.152, 18.345], [7.966, 0.201, 16.089], [5.345, 7.281, 20.004], [2.778, 6.909, 21.271], [4.485, 1.808, 24.211], [8.392, 0.359, 24.213], [2.231, 4.353, 16.733], [5.277, 3.761, 20.668], [9.178, 9.261, 20.185], [3.366, 9.159, 19.221], [7.15, 7.401, 23.385], [1.586, 3.666, 22.602], [5.447, 7.423, 24.604], [0.166, 3.591, 24.191], [7.981, 4.006, 21.162], [2.464, 7.552, 17.23], [1.468, 4.167, 18.942], [2.957, 2.703, 18.779], [3.842, 9.071, 17.039], [8.468, 1.428, 21.872], [4.287, 9.504, 15.12], [9.743, 9.181, 24.007], [5.095, 7.215, 16.984], [4.204, 5.476, 20.419], [10.306, 7.567, 20.811], [8.787, 2.392, 20.164], [8.209, 8.159, 24.778], [8.496, 6.283, 22.24], [9.359, 5.21, 23.765], [5.876, 2.057, 22.778], [5.135, 2.858, 18.87], [2.899, 2.217, 23.129], [5.079, 5.498, 22.357], [10.261, 3.747, 19.995], [2.514, 5.123, 23.608], [3.163, 0.1, 24.37], [8.668, 9.114, 22.296], [6.57, 3.979, 22.623], [2.727, 0.197, 17.25], [3.73, 9.781, 21.991], [2.797, 5.773, 18.918], [10.442, 6.87, 24.251], [4.358, 9.037, 23.841], [0.125, 9.078, 13.78], [2.679, 0.708, 19.129], [4.816, 3.758, 24.686], [5.676, 0.118, 24.331], [8.204, 3.398, 23.67], [7.161, 2.357, 18.999], [1.483, 0.018, 20.599], [9.337, 5.624, 20.439], [2.424, 4.216, 20.839], [9.57, 1.902, 23.548], [5.046, 6.26, 12.91], [0.391, 0.453, 24.158], [0.251, 5.944, 18.743], [3.647, 5.88, 16.996], [7.012, 0.218, 22.705], [5.074, 9.359, 20.415], [7.901, 6.685, 16.63], [3.062, 7.451, 24.067], [1.872, 0.321, 22.638], [6.916, 10.214, 20.555], [1.478, 6.928, 22.859], [5.983, 8.872, 22.438], [0.53, 1.961, 22.093], [0.242, 5.252, 22.192], [1.02, 8.897, 22.974], [6.527, 7.996, 14.661], [0.676, 3.637, 15.867], [3.521, 6.252, 14.958], [4.616, 0.914, 19.674], [4.695, 8.374, 13.465], [7.821, 0.367, 14.037], [5.11, 2.232, 14.921], [5.485, 2.175, 16.888], [10.348, 7.399, 16.817], [3.008, 4.543, 13.016], [9.748, 0.336, 14.123], [0.2, 3.022, 17.564], [2.405, 2.136, 12.314], [7.24, 0.314, 17.969], [7.721, 6.598, 14.745], [9.208, 0.575, 19.302], [10.323, 5.286, 15.734], [5.628, 9.35, 18.157], [4.99, 4.867, 18.319], [6.996, 2.136, 14.57], [5.073, 4.173, 14.728], [9.265, 7.706, 14.632], [8.015, 8.565, 18.771], [1.67, 7.774, 19.567], [0.843, 8.658, 15.567]]}, "structure_after_r2SCAN": {"cell_angstrom": [10.5, 10.5, 30.0], "elements": "O O O Si O O Si Si O O O O O O Si O O Si Si O O O Si O O Si Si Si Si O O O Si Si O O O O O O O O O Si O Si O O O O O O Si Si Si O Si O Si O Si O O Si O Si Si O O O O O O O Hf Hf O O O Hf O O O Hf O Hf Hf O O O O Hf O Hf O O Hf O Hf O Hf O O Hf O Hf O O O O O O Hf O O O O Hf Hf Hf O O O O O Hf O Hf O O O Hf Hf Hf O O Hf O Hf O O O O O Te O O Ce Te Te O Ce O O O O Ce Te O O O O O O O O Ce O", "tags": "010101000100110001111001111100000010100001110011001100111000000011110011212111122111122221111111211112222122122221112211222111121211211221221121111111111111111111111111", "positions_angstrom": [[1.491, 1.993, 8.844], [2.455, 4.01, 10.454], [9.067, 2.102, 5.338], [4.317, 5.468, 13.602], [9.126, 8.83, 7.496], [3.834, 10.359, 11.819], [10.117, 4.784, 8.22], [3.852, 3.66, 6.507], [1.049, 8.034, 7.563], [5.374, 8.522, 9.907], [8.272, 7.332, 5.496], [5.706, 0.946, 8.065], [7.432, 2.137, 9.772], [0.166, 10.229, 8.776], [5.2, 6.271, 7.122], [8.322, 10.027, 5.301], [3.523, 3.583, 8.067], [0.626, 0.913, 9.724], [2.159, 3.767, 12.033], [0.603, 4.138, 12.283], [7.749, 7.628, 10.608], [2.605, 4.09, 5.595], [10.39, 8.672, 8.499], [1.997, 8.873, 12.765], [9.536, 6.19, 11.859], [8.472, 2.161, 11.022], [6.745, 8.896, 10.625], [9.865, 4.681, 11.372], [1.323, 4.971, 5.97], [8.034, 4.657, 5.692], [4.728, 7.453, 6.116], [4.507, 6.543, 8.569], [7.152, 0.854, 8.816], [3.943, 8.838, 6.412], [2.893, 8.233, 10.366], [4.949, 4.838, 6.418], [10.199, 4.726, 9.8], [9.481, 3.463, 7.516], [6.614, 1.457, 5.62], [8.233, 0.871, 7.597], [0.058, 4.29, 5.23], [7.404, 10.059, 9.723], [1.511, 0.101, 10.827], [4.052, 7.976, 9.222], [1.112, 4.947, 7.598], [1.286, 8.006, 5.95], [9.947, 1.688, 10.491], [3.88, 1.908, 10.176], [4.82, 10.1, 5.985], [6.773, 6.34, 7.383], [8.621, 3.685, 11.582], [10.241, 7.731, 9.782], [9.26, 3.594, 5.899], [5.319, 1.043, 6.475], [2.836, 2.865, 9.336], [0.652, 9.563, 18.387], [3.919, 1.517, 11.774], [9.29, 6.03, 7.581], [9.034, 8.709, 5.871], [0.013, 8.662, 5.222], [8.076, 6.075, 6.499], [2.578, 8.879, 5.562], [1.52, 6.485, 5.473], [8.101, 0.973, 5.974], [6.404, 9.287, 12.141], [2.52, 9.473, 11.363], [9.286, 7.614, 11.089], [9.641, 8.848, 12.032], [3.565, 8.89, 7.991], [4.25, 2.17, 6.079], [5.129, 2.006, 12.689], [7.933, 1.211, 12.177], [7.47, 6.198, 23.936], [8.206, 6.681, 19.199], [4.758, 6.435, 24.036], [7.08, 8.014, 18.318], [8.208, 0.334, 16.028], [5.717, 7.955, 19.879], [3.202, 7.562, 21.155], [4.875, 2.532, 24.076], [8.782, 1.083, 24.078], [2.483, 5.08, 16.646], [5.614, 4.39, 20.528], [10.045, 10.108, 20.103], [3.734, 9.823, 19.081], [7.54, 8.125, 23.25], [1.976, 4.391, 22.467], [5.837, 8.148, 24.469], [0.556, 4.315, 24.056], [8.33, 4.763, 21.017], [2.933, 8.215, 17.008], [1.819, 4.805, 18.814], [3.149, 3.257, 18.638], [4.33, 9.688, 16.921], [8.898, 2.152, 21.726], [4.823, 9.889, 14.995], [10.133, 9.905, 23.871], [5.524, 7.832, 16.951], [4.61, 6.119, 20.283], [10.856, 8.254, 20.72], [9.081, 3.157, 20.027], [8.599, 8.883, 24.643], [8.885, 7.008, 22.105], [9.748, 5.934, 23.63], [6.266, 2.781, 22.643], [5.407, 3.416, 18.74], [3.289, 2.941, 22.994], [5.469, 6.222, 22.221], [10.596, 4.473, 19.845], [2.904, 5.847, 23.473], [3.553, 0.824, 24.235], [9.058, 9.838, 22.161], [6.96, 4.703, 22.488], [3.149, 0.794, 17.056], [4.044, 10.495, 21.846], [3.166, 6.417, 18.774], [10.832, 7.594, 24.116], [4.748, 9.761, 23.706], [0.222, 9.364, 13.629], [2.878, 1.255, 18.923], [5.206, 4.482, 24.55], [6.066, 0.842, 24.196], [8.593, 4.122, 23.534], [7.46, 3.052, 18.845], [1.543, 0.505, 20.416], [9.737, 6.378, 20.329], [2.791, 4.908, 20.678], [9.96, 2.626, 23.413], [4.827, 6.475, 12.459], [0.781, 1.177, 24.023], [0.618, 6.682, 18.595], [4.055, 6.513, 16.869], [7.402, 0.942, 22.57], [5.425, 10.099, 20.323], [8.238, 7.348, 16.641], [3.452, 8.175, 23.932], [2.262, 1.045, 22.502], [7.089, 11.183, 20.478], [1.868, 7.652, 22.724], [6.373, 9.596, 22.303], [0.956, 2.667, 21.948], [0.62, 5.954, 22.053], [1.41, 9.621, 22.839], [6.72, 7.541, 14.295], [0.995, 4.319, 15.752], [3.97, 6.502, 14.811], [4.778, 1.555, 19.544], [4.91, 8.464, 13.428], [7.882, 0.496, 13.977], [5.268, 2.5, 14.808], [5.753, 2.666, 16.758], [10.532, 8.119, 16.832], [3.0, 4.662, 13.098], [9.784, 0.605, 13.899], [0.467, 3.698, 17.414], [2.527, 2.216, 12.374], [7.721, 0.979, 17.916], [8.222, 6.652, 14.876], [9.595, 1.386, 19.124], [10.533, 5.899, 15.66], [6.09, 9.997, 18.127], [5.236, 5.361, 18.151], [7.148, 2.254, 14.514], [5.373, 4.374, 14.302], [9.461, 8.042, 14.546], [8.581, 9.367, 18.861], [2.184, 8.328, 19.397], [0.965, 9.266, 15.482]]}, "run_times": ["melt and quench of 2 cells with the learned potential PET-MAD, 64 runs (168 atoms): 3,313 to 7,117 s each on 4 vCPUs (AMD EPYC).", "r²SCAN relaxation, 127 runs (168 atoms): 425 to 18,325 s each on 16 vCPUs (AMD EPYC, Intel Xeon).", "HSE06 single point, 4 runs (168 atoms): 764 to 3,109 s each on 16 vCPUs (AMD EPYC, Intel Xeon)."]}